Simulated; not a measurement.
{"formula": "Au4Ga3Sn3", "space_group": "P3m1", "property": "orbital make-up of the electronic states", "method": {"name": "r²SCAN, with Löwdin's projections of the states", "program": "our DFT code", "known_error": "In our tests on 61 crystals, our DFT code and VASP agreed within 0.05 eV on a centre and 1 point on a share nine times in ten, but another choice of orbitals often changes a share by 10 to 60% of itself, and typically moves a centre by 0.1 eV, or by 0.3 for an early metal's d and 0.7 for a metal's p."}, "notes": ["Our DFT code projects the states on free atoms' orbitals, made orthogonal by Löwdin's method, and our own script averages over energy, so counts and shares are approximate.", "A shell's centre is the mean energy of the middle 80% of its filled states, over all its element's atoms, and its marks are the means around their 10% and 90% points. Its count includes its share of the bonds, so a formally empty shell has one too.", "Energies are from the Fermi level, and states are counted down to −12 eV, or −17 for Ga 4s, Ga 4p, Sn 5s and Sn 5p. A shell may have gaps between its marks, so its centre is a mean and needn't be a level. Weight in a distant band can pull a mark far out, and the centre too.", "Densities of states are of both spins, and are converged to about 5%, except beside narrow peaks and in dips. Those at the Fermi level are averaged over about 0.1 eV, so beside a steep edge they take in its tail.", "The rest of the states lies in shells that aren't named, such as most elements' outer s, or in no orbital, as between the atoms. Most metals' empty p shells aren't projected on, so their neighbours' counts and shares take in part of that weight.", "These states are calculated without spin–orbit coupling, which would split Au 5d and Sn 5p."], "structure": {"cell": {"a": 4.367, "c": 13.01}, "sites": [["Au", "1a", 0, 0, 0], ["Au", "1a", 0, 0, 0.224], ["Au", "1b", "1/3", "2/3", 0.4887], ["Au", "1b", "1/3", "2/3", 0.7097], ["Ga", "1a", 0, 0, 0.4224], ["Ga", "1a", 0, 0, 0.7786], ["Ga", "1b", "1/3", "2/3", 0.2909], ["Sn", "1b", "1/3", "2/3", 0.9191], ["Sn", "1c", "2/3", "1/3", 0.1194], ["Sn", "1c", "2/3", "1/3", 0.5967]], "relaxed_in": "r²SCAN", "starting_structure": "a calculated one, made by putting other elements into a structure from the Materials Project or the Crystallography Open Database and relaxing it with the learned potential PET-OMat"}, "values": {"filled_shells": {"Au 5d": {"electrons_per_atom": 9.5, "centre_eV": -5.47, "lower_mark_eV": -6.8, "upper_mark_eV": -4.1}, "Ga 4s": {"electrons_per_atom": 1.4, "centre_eV": -6.12, "lower_mark_eV": -9.5, "upper_mark_eV": -1.3}, "Ga 4p": {"electrons_per_atom": 2.0, "centre_eV": -3.99, "lower_mark_eV": -8.7, "upper_mark_eV": -0.7}, "Sn 5s": {"electrons_per_atom": 1.6, "centre_eV": -7.16, "lower_mark_eV": -10.0, "upper_mark_eV": -1.9}, "Sn 5p": {"electrons_per_atom": 2.5, "centre_eV": -3.65, "lower_mark_eV": -7.5, "upper_mark_eV": -0.7}}, "states_at_the_fermi_level_per_eV_per_atom": 0.33, "mean_states_per_eV_per_atom_in_ranges_from_the_fermi_level": {"−1.5 to 0 eV": 0.36, "−0.3 to 0 eV": 0.33, "0 to 0.3 eV": 0.34, "0 to 1.5 eV": 0.34}, "shares_at_the_fermi_level_percent": {"Sn 5p": 34, "Ga 4p": 24, "Au 5d": 12, "Ga 4s": 12, "Sn 5s": 8, "the rest": 11}, "states_at_the_fermi_level_per_eV_per_atom_of_its_element": {"Au 5d": 0.099, "Ga 4s": 0.13, "Ga 4p": 0.26, "Sn 5s": 0.094, "Sn 5p": 0.37}}, "ground_state": {"method": "r²SCAN", "program": "our DFT code", "energy_above_hull_meV_per_atom": 15, "magnetic_order": "none"}, "notes_on_the_results": {"notes": ["Within 1.5 eV of the Fermi level the density of states, per eV and atom and averaged over about 0.1 eV, is highest (0.43) at −1.30 eV. Within 1.5 eV of the Fermi level it is lowest (0.29) at +0.55 eV."]}, "run_times": {"this_property": ["Our DFT code, r²SCAN single point with density of states (10 atoms, 243 k-points, 1,445-point k-mesh for the density of states): 44 s on 16 vCPUs (AMD EPYC)."]}}